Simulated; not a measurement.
{"formula": "HfNi5P4", "space_group": "Immm", "property": "relaxed structure and formation energy", "method": {"name": "r²SCAN", "program": "dft", "known_error": "On compounds other than oxides and halides in our tests, it missed measured formation enthalpies by 0.06 eV per atom and volumes by 1.6% on average. Its competing phases and elements may have used any of our builds. Put on one zero, their energies agreed within 0.13 meV per atom in nine of ten, but about one magnetic run in fifty ended in another state."}, "notes": ["A learned potential took the relaxation's first steps, and DFT finished it. No distortion of lower symmetry was looked for, except any that an order of spins or orbitals brings, so the crystal may be unstable against one.", "The values with spin–orbit coupling rest on a further run, with no atom moved. All the others leave it out.", "The hull is built from a list of measured and predicted phases of these elements, in the same method. Most of those were relaxed by a learned potential and then loosely by DFT, which in a few left the potential's cell as it was.", "In our tests the cohesive energies of 22 transition metals missed by 0.4 eV per atom on average, and a compound carries its elements' errors in proportion.", "The states at the Fermi level are averaged over about 0.1 eV.", "A label such as Ni1 counts that element's sites, in the structure's order.", "The formation energy is relative to hcp Hf, ferromagnetic fcc Ni and black P (measured enthalpies usually start from red P or else from white P, which lies higher).", "Our list of phases has no other structure of this formula, so none was compared."], "structure": {"cell": {"a": 3.592, "b": 6.38, "c": 11.706}, "sites": [["Hf", "2a", 0, 0, 0], ["Ni", "2d", 0.5, 0, 0.5], ["Ni", "8l", 0, 0.3069, 0.3209], ["P", "4h", 0, 0.1953, 0.5], ["P", "4i", 0, 0, 0.234]], "relaxed_in": "r²SCAN", "before_relaxation": {"source": "a calculated one from the Alexandria database", "space_group": "Immm", "cell": {"a": 3.617, "b": 6.429, "c": 11.779}, "sites": [["Hf", "2a", 0, 0, 0], ["Ni", "2d", 0.5, 0, 0.5], ["Ni", "8l", 0, 0.3069, 0.3217], ["P", "4h", 0, 0.195, 0.5], ["P", "4i", 0, 0, 0.2341]]}}, "values": {"formation_energy_eV_per_atom": -0.658, "energy_above_hull_meV_per_atom": 75, "cohesive_energy_eV_per_atom": 4.97, "band_gap_eV": 0.0, "states_at_fermi_level_per_eV_per_atom": 0.49, "unenhanced_sommerfeld_coefficient_mJ_per_K2_per_mol_of_atoms": 1.16, "density_g_per_cm3": 7.38, "volume_Å3_per_atom": 13.41, "magnetic_order": "none", "formation_energy_with_spin_orbit_eV_per_atom": -0.656, "band_gap_with_spin_orbit_eV": 0.0, "states_at_fermi_level_with_spin_orbit_per_eV_per_atom": 0.49, "dimensions_of_bonding": 3, "is_polar": false, "nearest_neighbours_Å": {"Ni–P": 2.19, "Hf–P": 2.65}, "neighbours": {"Hf": "6 P (4 at 2.65 and 2 at 2.74 Å), 10 Ni (8 at 3.02 and 2 at 3.19 Å) and 2 Hf at 3.59 Å [HfP₆ octahedron, angles 85 to 95°]", "Ni1": "4 P at 2.19 Å and 2 Hf at 3.19 Å [NiP₄, flat, with angles of 69, 111 and 180°]", "Ni2": "4 P (2 at 2.21 and 2 at 2.27 Å), 3 Ni (1 at 2.46 and 2 at 2.55 Å) and 2 Hf at 3.02 Å [NiP₄ tetrahedron, angles 99 to 116°]", "P1": "4 Ni (2 at 2.19 and 2 at 2.21 Å), 1 P at 2.49 Å and 2 Hf at 2.65 Å", "P2": "6 Ni (2 at 2.21 and 4 at 2.27 Å) and 1 Hf at 2.74 Å"}, "lowest_mixture_of_other_formulas": [{"formula": "Ni5P4", "space_group": "P6_3mc", "share_of_atoms": 0.478, "formation_energy_eV_per_atom": -0.504, "structure_is_from": "the Materials Project"}, {"formula": "Hf2Ni3P3", "space_group": "Pnma", "share_of_atoms": 0.325, "formation_energy_eV_per_atom": -1.064, "structure_is_from": "the Materials Project"}, {"formula": "Hf2Ni12P7", "space_group": "P-6", "share_of_atoms": 0.197, "formation_energy_eV_per_atom": -0.741, "structure_is_by_analogy": true}], "energy_above_that_mixture_meV_per_atom": 75}, "notes_on_the_results": {"notes": ["Through its 6 P, Hf shares edges with 2 Hf and 10 Ni, and corners with 8 Ni. Through its 4 P, Ni1 shares edges with 2 Hf and 2 Ni, and corners with 4 Hf and 8 Ni (Ni–P–Ni 101°). Through its 4 P, Ni2 shares edges with 2 Hf and 3 Ni, and corners with 1 Hf and 12 Ni (Ni–P–Ni 101 to 147°).", "No lower state came from starting with parallel or opposed spins."]}, "run_times": {"relaxation_and_ground_state": ["The learned potential PET-OMat, first guess at the structure, which DFT may not use (10 atoms): 8 s on 4 vCPUs (AMD EPYC).", "r²SCAN single point, 9 runs (10 atoms): from 10 s (240 k-points, light settings) to 30 s (240 k-points, spin-polarised, light settings) on 4 vCPUs (AMD EPYC), summing to 2.6 min.", "r²SCAN single point, 2 runs (spin-polarised, light settings): 7 s (10 atoms, 240 k-points) and 16 s (20 atoms, 120 k-points) on 16 vCPUs.", "r²SCAN relaxation (10 atoms, 300 k-points, 6 steps): 12 s on 16 vCPUs (AMD EPYC).", "r²SCAN single point with band energies (10 atoms, 432 k-points, bands at 267 k-points): 15 s on 16 vCPUs (AMD EPYC).", "r²SCAN single point with density of states (10 atoms, 135 k-points, 1,080-point k-mesh for the density of states): 9 s on 16 vCPUs (Intel Xeon).", "r²SCAN+SOC single point with density of states (10 atoms, 135 k-points, 1,080-point k-mesh for the density of states): 27 s on 16 vCPUs (Intel Xeon).", "Together these used 34 vCPU-minutes."]}}